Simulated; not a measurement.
{"formula": "Ti3SbN", "space_group": "C2/m", "property": "Bader charges", "method": {"name": "r²SCAN, with Bader's analysis of the density", "program": "our DFT code", "known_error": "In our tests on over 100 crystals, our DFT code's and VASP's mean charges of an element differed by 0.01 e in the median, and by about 0.3 e at most, in perchlorates, where our DFT code's match a calculation with all the electrons."}, "notes": ["Sites are numbered by element in the order of the structure's list, and are given only where an element's atoms differ by 0.05 e or more.", "A Bader charge is not an oxidation state: in a salt it's usually smaller, and in an alloy it also counts how the atoms share the space.", "Our own script averages the atoms' charges, and gives any maximum of the density on a bond between two like atoms of a non-metal or metalloid to those atoms.", "Electrons between the atoms, as in an electride, count as an atom's unless the density has a maximum there.", "The values leave out spin–orbit coupling."], "values": {"mean_charges_e": {"Ti": 1.06, "Sb": -1.24, "N": -1.95}, "charges_of_unlike_sites_e": {"Ti1": 1.11, "Ti2": 0.97, "Ti3": 1.11}, "mean_basin_volumes_Å3": {"Ti": 12.2, "Sb": 27.7, "N": 11.4}}, "structure": {"cell": {"a": 9.872, "b": 4.05, "c": 8.432, "beta": 115.84}, "sites": [["Ti", "4i", 0.1166, 0, 0.1768], ["Ti", "4i", 0.1315, 0, 0.6841], ["Ti", "4i", 0.3533, 0, 0.0539], ["Sb", "4i", 0.393, 0, 0.5894], ["N", "4i", 0.1203, 0, 0.9326]], "relaxed_in": "r²SCAN", "starting_structure": "a calculated one from the Alexandria database"}, "ground_state": {"method": "r²SCAN", "program": "our DFT code", "energy_above_hull_meV_per_atom": 102, "magnetic_order": "none"}, "notes_on_the_results": {"notes": ["The remaining notes are on the crystal's structure and ground state.", "Another structure of this formula, one from Alexandria in space group Cmcm, lies 89 meV per atom below the crystal."]}, "run_times": {"this_property": ["Our DFT code, r²SCAN single point with Bader charges (10 atoms, 675 k-points): 26 s on 16 vCPUs (Intel Xeon)."]}}